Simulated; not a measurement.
{"formula": "BaPtF", "space_group": "R-3m", "property": "lattice thermal conductivity", "of": {"temperature_K": 600}, "method": {"name": "the phonons' Boltzmann equation with three-phonon, four-phonon and isotope scattering, and wave-like tunnelling between branches, on forces from r²SCAN", "program": "The DFT code, phono3py 4.13 and FourPhonon 1.3, with our own scripts for the force constants", "known_error": "In our test of r²SCAN near 300 K on 7 crystals with such strongly damped phonons, it was typically a factor of 1.4 from the measured value, and mostly too low."}, "notes": ["The crystal is taken as perfectly ordered, and any mixing of its elements on one kind of site, as in a solid solution, would usually lower the conductivity, and greatly if their masses differ widely.", "The conductivity is a mean over directions, for the perfect lattice as it is at 0 K, whether or not that survives to this temperature.", "The force constants were fitted to the forces in 124 randomly displaced supercells, with Born charges found by perturbation theory with r²SCAN.", "The strongest bonds set the cubic forces' share, which says little of a loosely held atom.", "The carriers' medians are weighted by the heat that each mode carries, and that of the free path needn't be the product of the other two. These medians follow whichever modes still carry the heat, so more scattering can raise them.", "The carriers' speed along a direction is only its part that way, and the figures that name no direction are of the mean.", "Branches are counted from the lowest at each wavevector.", "The phonons' mesh has 2,025 wavevectors, and a listed mode's share of the heat is that of all its equivalent wavevectors together. The modes nearest Γ also stand for the longer waves that the mesh misses, so their shares, and those of the lowest frequencies, depend on the mesh.", "Tunnelling between branches is in the conductivity, and is left out of the shares of the heat and of the medians.", "Wavevectors q are in the reciprocal axes of the conventional cell.", "The values leave out spin–orbit coupling."], "caution": "Some of these results are doubtful; see the notes after them.", "values": {"conductivity_W_per_m_K": 3.0, "conductivity_by_axis_W_per_m_K": {"a": 3.8, "b": 3.8, "c": 1.4}, "isotopically_pure_conductivity_W_per_m_K": 3.0, "conductivity_in_100_nm_grains_W_per_m_K": 2.2, "conductivity_by_axis_within_one_100_nm_grain_W_per_m_K": {"a": 2.8, "b": 2.8, "c": 0.93}, "frequency_below_which_heat_is_carried_in_100_nm_grains_cm-1": {"50%": 54, "90%": 108}, "percent_of_heat_by_the_lowest_three_branches_in_100_nm_grains": 69, "lattice_thermal_diffusivity_mm2_per_s": 1.7, "isochoric_heat_capacity_MJ_per_m3_K": 1.77, "heat_carriers": {"median_free_path_nm": 17, "median_speed_km_per_s": 1.8, "median_lifetime_ps": 10, "percent_of_heat_capacity_that_carries_half_the_heat": 2.0}, "heat_carriers_along_the_best_direction": {"median_speed_km_per_s": 1.4, "median_lifetime_ps": 9.7, "percent_of_heat_capacity_that_carries_half_the_heat": 1.6}, "heat_carriers_along_the_worst_direction": {"median_speed_km_per_s": 1.4, "median_lifetime_ps": 19, "percent_of_heat_capacity_that_carries_half_the_heat": 0.26}, "frequency_below_which_heat_is_carried_cm-1": {"50%": 46, "90%": 93}, "percent_of_heat_by_frequency_cm-1": {"0 to 20": 16, "20 to 40": 26, "40 to 60": 23, "60 to 80": 20, "80 to 100": 6, "100 to 120": 3, "120 to 140": 1, "over 140": 4}, "percent_of_heat_by_branch": {"1": 26, "2": 25, "3": 26, "4": 6, "5": 3, "6": 3, "7 to 18": 11}, "modes_that_carry_the_most_heat": [{"branch": 3, "at": "q = (1/15, 0, 0)", "equivalent_wavevectors": 6, "frequency_cm-1": 24, "speed_km_per_s": 4.0, "lifetime_ps": 63, "percent_of_heat": 6.2}, {"branch": 2, "at": "q = (1/15, 0, 0)", "equivalent_wavevectors": 6, "frequency_cm-1": 11, "speed_km_per_s": 1.8, "lifetime_ps": 180, "percent_of_heat": 3.7}, {"branch": 3, "at": "q = (0, 1/15, 1/3)", "equivalent_wavevectors": 6, "frequency_cm-1": 26, "speed_km_per_s": 3.6, "lifetime_ps": 33, "percent_of_heat": 2.1}, {"branch": 1, "at": "q = (1/15, 0, 1/3)", "equivalent_wavevectors": 6, "frequency_cm-1": 12, "speed_km_per_s": 1.6, "lifetime_ps": 130, "percent_of_heat": 1.7}, {"branch": 3, "at": "q = (1/15, 1/15, 1/3)", "equivalent_wavevectors": 12, "frequency_cm-1": 42, "speed_km_per_s": 3.7, "lifetime_ps": 16, "percent_of_heat": 1.7}, {"branch": 3, "at": "q = (1/15, 0, 1/3)", "equivalent_wavevectors": 6, "frequency_cm-1": 27, "speed_km_per_s": 3.7, "lifetime_ps": 24, "percent_of_heat": 1.6}, {"branch": 3, "at": "q = (0, 0, 1/3)", "equivalent_wavevectors": 2, "frequency_cm-1": 17, "speed_km_per_s": 3.7, "lifetime_ps": 72, "percent_of_heat": 1.6}, {"branch": 2, "at": "q = (1/15, 0, 1/3)", "equivalent_wavevectors": 6, "frequency_cm-1": 16, "speed_km_per_s": 2.4, "lifetime_ps": 54, "percent_of_heat": 1.5}], "heat_capacity_weighted_anharmonic_linewidth_percent_of_frequency": 5.9, "that_linewidth_without_four_phonon_scattering_percent": 3.7, "cubic_forces_at_classical_thermal_displacements_percent_of_harmonic": 27, "four_phonon_percent_of_heat_carrying_phonons_scattering": 13, "tunnelling_percent_of_conductivity": 4}, "structure": {"cell": {"a": 4.382, "c": 25.036}, "sites": [["Ba", "6c", 0, 0, 0.0934], ["Pt", "6c", 0, 0, 0.3346], ["F", "6c", 0, 0, 0.2007]], "relaxed_in": "r²SCAN", "starting_structure": "a calculated one from the Alexandria database"}, "ground_state": {"method": "r²SCAN", "program": "dft", "energy_above_hull_meV_per_atom": 66, "magnetic_order": "none"}, "notes_on_the_results": {"notes": ["The conductivity would be 17% higher without four-phonon scattering, and 2% lower in the relaxation-time approximation.", "Our own correction for the longest sound waves, which phono3py's mesh samples poorly, gives 10% of the conductivity.", "The grains' walls are taken to scatter every phonon. The conductivity in grains includes 0.14 W/(m K) of tunnelling, which was calculated again with the walls' scattering added to the modes' widths. The values by axis within one grain include tunnelling.", "Tunnelling isn't calculated again for the mean values without four-phonon scattering and with one isotope of each element, but is held at 0.13 W/(m K).", "By the fitted force constants, the lowest optical mode at Γ is 55 cm⁻¹, moving the atoms mostly perpendicular to c, with 48% of its kinetic energy on Ba and 44% on Pt; and the lowest mode of the waves that double the cell, at q = (0, 0, 3/2), is 25 cm⁻¹, moving the atoms mostly perpendicular to c, with 83% of its kinetic energy on Pt and 16% on Ba. Under 40 cm⁻¹ the fit can be off by tens of cm⁻¹, and can hide a weak instability. A mode can be low because its atoms are heavy, so these shares needn't show which atom is held most loosely.", "At 600 K its phonons are strongly damped. Heat then also shifts their frequencies, which is left out, and can change the value by a third or more.", "A separate calculation of its harmonic spectrum, by frozen waves, found no imaginary mode at its own wavevectors.", "The remaining notes are on the crystal's structure and ground state.", "In our tests on compounds of Rh, Ir, Pd, Pt or Au with oxygen or a halogen, so narrow a gap in r²SCAN was typically 45 to 65% narrower than HSE06's, which may itself be too wide."]}, "run_times": {"this_property": ["Drawing of randomly displaced supercells: 1 s on 4 vCPUs (AMD EPYC).", "r²SCAN single point, 124 runs: from 17 s (18 atoms, 16 k-points) to 76 s (30 atoms, 12 k-points) on 4 vCPUs (Intel Xeon), summing to 77 min.", "r²SCAN single point, 4 runs (30 atoms): from 7 s (16 k-points) to 19 s (36 k-points) on 16 vCPUs (AMD EPYC), summing to 49 s.", "r²SCAN DFPT permittivity and Born charges with their ground state (6 atoms, 196 k-points, further k-points of its own for the field's response): 24 s on 16 vCPUs (AMD EPYC).", "phono3py and FourPhonon, phonon Boltzmann transport with three-phonon scattering and randomly sampled four-phonon processes, after a fit of force constants to given forces (6 atoms, 2,025 three-phonon q-points): 3.0 min on 16 vCPUs (Intel Xeon).", "Together these used 6.2 vCPU-hours."]}}